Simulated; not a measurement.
{"formula": "Fe6AlSi5", "space_group": "Immm", "property": "optical response and colour of a metal", "method": {"name": "r²SCAN", "program": "dft", "known_error": "In our tests on 21 metals, its reflectance near 633 nm missed the measured one by 4 percentage points in the median, but by 19 to 28 in copper, TiN and AuAl₂, and in an earlier test by 38 in VN."}, "notes": ["The spectrum is that of independent particles, without local fields or spin–orbit coupling. The free electrons' damping isn't calculated, but taken as 0.1 eV. The transitions between bands are smeared by 0.1 eV, and their lifetimes, which would smooth peaks and dips, are left out.", "A reflectance is a flat surface's at normal incidence, and the colour is that of its mirror reflection in daylight. They and ε are means over polarisations. The film is free-standing and has that mean ε, and the sunlight is AM1.5G. The sphere is far smaller than the wavelength, and a value for a range is a mean over photon energy. The dip is the lowest clear local minimum from 390 to 750 nm, and its place is only rough.", "The lowest plasmon is taken as the first energy at which ε₁ rises through zero with an ε₂ under 2, or under 5 if that zero is sharp."], "structure": {"cell": {"a": 3.873, "b": 5.481, "c": 11.617}, "sites": [["Fe", "4g", 0, 0.2584, 0], ["Fe", "8l", 0, 0.2457, 0.3302], ["Al", "2b", 0, 0.5, 0.5], ["Si", "2c", 0.5, 0.5, 0], ["Si", "4i", 0, 0, 0.1636], ["Si", "4j", 0.5, 0, 0.3326]], "relaxed_in": "r²SCAN", "starting_structure": "a guess, made by putting other elements into another crystal's structure, and relaxing or resizing it with learned potentials"}, "values": {"unscreened_plasma_energy_of_free_electrons_eV": 4.34, "least_unscreened_plasma_energy_over_polarisations_eV": 4.28, "polarisation_of_plasmon_and_onset": "none, as they are those of the mean ε", "lowest_plasmon_eV": null, "interband_onset_eV": null, "reflectance_percent": {"450 nm": 43, "550 nm": 50, "633 nm": 44, "650 nm": 44}, "permittivity_at_633_nm": {"ε1": 13, "ε2": 15}, "dip_in_reflectance": {"wavelength_nm": 450, "reflectance_percent": 43}, "interband_ε2": {"0.5 eV": 3.3, "0.75 eV": 2.1, "1 eV": 3.6, "1.25 eV": 7.8, "1.5 eV": 13, "2 eV": 15, "3 eV": 15, "5 eV": 7.1}, "colour_CIELAB": {"L*": 75, "a*": -5, "b*": 4, "C*": 7}, "sunlight_absorbed_by_an_opaque_piece_percent": 54, "daylight_through_a_10_nm_film_percent": 23, "width_of_hyperbolic_range_eV": 0.0, "absorption_of_a_small_sphere_in_water_um2_per_um3": {"400 to 700 nm": 11, "700 to 1350 nm": 5.0}, "mean_interband_ε2_from_800_to_2500_nm": 5.7}, "ground_state": {"method": "r²SCAN", "program": "dft", "energy_above_hull_meV_per_atom": 0, "magnetic_order": "none"}, "notes_on_the_results": {"notes": ["The free electrons' plasma energy is 4.34 eV (4.4 along a, 4.4 along b and 4.3 along c). The mean ε₁ first rises through zero at 0.92 eV, but with an ε₂ of 5.2 that is too damped to count as a plasmon. The mean ε has no plasmon up to 24 eV.", "Up to 8 eV, the mean ε₂ of the transitions between bands has a local peak of 21 at 2.3 eV. It is already over 1 at 0.3 eV, the lowest energy that is looked at, so no onset is given.", "Between 0.5 and 5 eV, a small sphere of it in water absorbs with its most prominent peak at 3.67 eV, where its cross-section for each volume is 47 μm² per μm³ and ε is −0.41 + 6.8i. The sphere's plasmon needs ε₁ near −3.5 and a small ε₂."]}, "run_times": {"this_property": ["r²SCAN single point with independent-particle optics (12 atoms, 480 k-points, 72 empty bands): 38 min on 4 vCPUs (AMD EPYC)."]}}